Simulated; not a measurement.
{"formula": "TiCoNiZn", "space_group": "F-43m", "property": "magnetic ground state among collinear orders", "method": {"name": "r²SCAN", "program": "dft", "known_error": "On metals of V to Ni other than oxides and halides in our tests, it told rightly whether a magnet has a net moment or is an antiferromagnet in 82 of 96, made strong magnets' net moments 14% too large on average, and gave moments to 13 of 22 that have no magnetic order. Its competing phases and elements may have used any of our builds. Put on one zero, their energies agreed within 0.13 meV per atom in nine of ten, but about one magnetic run in fifty ended in another state."}, "notes": ["The moments are spins alone, and a site's is that within a sphere whose radius is about 0.4 of its atom's shortest bond.", "Plain r²SCAN's moments in the antiferromagnetic metals that we tested were about right where the measured ones are large, but 1 to 2 μB too high where those are about 2 μB or less. Plain r²SCAN also gives moments, small or large, to many metals that have no magnetic order."], "caution": "Some of these results are doubtful; see the notes after them.", "values": {"magnetic_order": "antiferromagnetic", "kind_of_order_is_decided_in_this_method": true, "net_moment_μB_per_formula_unit": 0.0, "site_moments_μB": {"Co": [1.39, -1.39], "Ni": [0.22, -0.22]}, "list_of_orders": [{"order": "the ground state's order (spins opposed in 2/3 of the Co–Co pairs at 4.11 Å and none at 5.82 Å)", "energy_meV_per_magnetic_atom": -42}, {"order": "parallel spins", "energy_meV_per_magnetic_atom": 0}, {"order": "spins opposed in 2/3 of the Co–Co pairs at 4.11 Å and 1/3 at 5.82 Å", "energy_meV_per_magnetic_atom": 25}, {"order": "spins opposed in half of the Co–Co pairs at 4.11 Å and all at 5.82 Å", "energy_meV_per_magnetic_atom": 123}]}, "structure": {"cell": {"a": 5.817}, "sites": [["Ti", "4a", 0, 0, 0], ["Co", "4c", 0.25, 0.25, 0.25], ["Ni", "4d", 0.75, 0.75, 0.75], ["Zn", "4b", 0.5, 0.5, 0.5]], "relaxed_in": "r²SCAN", "starting_structure": "a calculated one from the Open Quantum Materials Database"}, "ground_state": {"method": "r²SCAN", "program": "dft", "energy_above_hull_meV_per_atom": 0}, "notes_on_the_results": {"notes": ["By their coarse meshes of k-points, the list's energies can be several meV off.", "Spins are opposed in 2/3 of the Co–Co pairs at 4.11 Å and in none at 5.82 Å. The spins form alternating (100) layers, 2.9 Å apart.", "This is the lowest state found from six collinear starts. The list's distances and energies, per Co, are from rougher runs with fewer k-points, on the structure relaxed from parallel spins. With the full k-points, and relaxed only where that promised a gain, this state lies 40 meV per Co below parallel spins. Relaxing this order promised next to no gain, so its structure is the one to which the parallel start relaxed. The list leaves out the state without moments, which lies at +232."]}}